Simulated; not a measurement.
{"formula": "K2Pt(H2O2)(CN)4", "space_group": "C2/c", "property": "band gap", "method": {"name": "HSE06, without phonons or spin–orbit coupling, but for the values that name the coupling", "program": "dft", "known_error": "We have no test on such crystals, and in our tests on nine compounds of Pd, Pt or Ir without moments, none an oxide, fluoride or chloride, HSE06 missed the measured gap by 0.3 eV on average, either way."}, "notes": ["The change that spin–orbit coupling makes to the gap is from HSE06 made self-consistent with it."], "values": {"band_gap_eV": 2.44, "gap_type": "direct", "valence_top_at": "Γ", "conduction_bottom_at": "Γ", "least_direct_gap_eV": 2.44, "band_gap_with_spin_orbit_eV": 2.29, "least_direct_gap_with_spin_orbit_eV": 2.29}, "structure": {"cell": {"a": 13.403, "b": 11.192, "c": 6.532, "beta": 105.38}, "sites": [["K", "8f", 0.1666, 0.358, 0.1994], ["Pt", "4a", 0, 0, 0], ["C", "8f", 0.0537, 0.1651, 0.5182], ["C", "8f", 0.1429, 0.0634, 0.0742], ["O", "8f", 0.0558, 0.4442, 0.7903], ["N", "8f", 0.0839, 0.2629, 0.5251], ["N", "8f", 0.2267, 0.1014, 0.1172], ["H", "8f", 0.0757, 0.3838, 0.6977]], "relaxed_in": "r²SCAN", "starting_structure": "a calculated one from the Open Quantum Materials Database"}, "ground_state": {"method": "r²SCAN", "program": "dft", "energy_above_hull_meV_per_atom": 330, "band_gap_eV": 1.75, "band_gap_with_spin_orbit_eV": 1.61, "magnetic_order": "none"}, "run_times": {"this_property": ["HSE06 single point with band energies (30 atoms, 24 k-points, bands at 1 k-point): 25 s on 16 vCPUs (AMD EPYC).", "HSE06 single point (30 atoms, 9 k-points): 13 s on 16 vCPUs (AMD EPYC).", "HSE06+SOC single point (30 atoms, 9 k-points): 67 s on 16 vCPUs (AMD EPYC).", "Together these used 28 vCPU-minutes."]}}